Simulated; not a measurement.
{"guest": "F", "face": "tetragonal MoSi₂(110)", "about": "F on the face and between the atoms under it. That bears on whether it gathers at the face of a growing film of MoSi2, or is buried in it. The face was cut from the crystal with a = 3.22, c = 7.87 Å, with Mo and Si outermost.", "coverage": "1 F atom in the cell, or 1.9 on each nm²", "method": "Plane-wave PAW DFT in VASP 6.6.1, with its usual datasets at 450 eV. rev-vdW-DF2 made the structures, from the proposals of the learned potential PET-MAD. RPBE, BEEF-vdW and r²SCAN+rVV10 are single points on those, with all lengths scaled to each one's own lattice. The face is an ideal one, in a small cell with no other defect, and energies are electronic unless they say otherwise. The slab is Mo18Si36, 11.4 Å thick with its lowest 18 atoms held, in a cell of 0.54 nm² by 24.9 Å. Its k-mesh is 3×3 for structures and 5×5 for energies, which are extrapolated from a Gaussian smearing of 0.2 eV, and have a dipole correction. The slab's runs have no spin, and each state was tested for a magnet from one start in rev-vdW-DF2. Against rev-vdW-DF2's, lengths are +0.5% in RPBE, +0.0% in BEEF-vdW, -0.5% in r²SCAN+rVV10. A depth is measured from the surface that a ball of radius 4 Å traces as it rolls over the film's nuclei. An atom is on the face where that is negative, shallow down to 2.15 Å, and deep from there to 4.3 Å.", "search": "PET-MAD relaxed 127 starts of the atom, on the face and under it, and found 9 minima that leave the other atoms on their sites. DFT relaxed the lowest few of each zone, and also started in up to three shallow holes where PET-MAD has no minimum. A zone's state is the lowest that ended there. Any structure in which whole planes of the film had slid was set aside, even if lower, since these values are for the unfaulted film. PET-MAD then tried 24 bands between near minima, and 48 pushes of the atom. A top is the highest saddle that DFT converged on the lowest route that was found between two states, and was followed down on both sides. A route may begin at any site on the face whose depth is less than −0.8 Å, since moves along the face are taken to be easier. A lower state or route may exist, and a hop this near the face needn't have the bulk's barrier. Last, as a test, each buried state with a film atom over 0.6 Å off its clean site was shaken at random, by about 0.08 Å an atom, and relaxed again. One such shake can miss an unstable state.", "known_errors": ["Our check against measurements, mostly quoted ones, had only lone atoms in pure metals, with no halogen and only two on a lattice site. It added the interstitials' zero-point energies. For the deepest H's energy against the enthalpy of solution in the bulk, in 14 cases (H), rev-vdW-DF2 was off by a mean 0.11 eV (24% of their mean size), and by 21% in the changes between them, which met our mark. The first figure is 42% in RPBE, 52% in BEEF-vdW and 23% in r²SCAN+rVV10. For the face's state against the deepest, beside the enthalpy of segregation, in 15 cases (C, S, Si and H), rev-vdW-DF2 was off by a mean 0.29 eV (23% of their mean size), and by 56% in the changes between them, which missed our mark. The first figure is 25% in RPBE, 25% in BEEF-vdW and 30% in r²SCAN+rVV10. Those on a lattice site were off by 0.70 eV (50%) and 0.75 eV (79%), against measurements that we had marked beforehand as weak.", "For the barriers against measured ones, most of which are of diffusion in the bulk and were set beside the inner hop's, in 15 cases (C, H, N and O), rev-vdW-DF2 was off by a mean 0.24 eV (18% of their mean size), and by 34% in the changes between them, which missed our mark. The first figure is 17% in RPBE, 19% in BEEF-vdW and 19% in r²SCAN+rVV10.", "In random samples, the differences between a case's states and tops moved by a mean 0.01 eV (1% of their mean size) and at most 0.10 eV, in 174 cases, with two more k-points each way in rev-vdW-DF2. Lone atoms' formation energies then moved by a mean 0.01 eV (1% of their mean size) and at most 0.14 eV, in 171 cases. The Bader charges' grid wasn't tested.", "Our DFT code, a second code with its own datasets, differed on the energies between states and tops by a mean 0.02 eV (1% of their mean size) and at most 0.14 eV, in 122 cases, and in r²SCAN+rVV10 by a mean 0.02 eV (1% of their mean size) and at most 0.15 eV, in 122 cases. It didn't repeat the formation energies.", "On lattice sites, a larger slab moved those differences in rev-vdW-DF2 by a mean 0.11 eV (13% of their mean size) and at most 0.53 eV, in 18 cases, and the formation energies by a mean 0.09 eV (5% of their mean size) and at most 0.59 eV, in 20 cases.", "Between the atoms, a larger slab moved those differences in rev-vdW-DF2 by a mean 0.08 eV (4% of their mean size) and at most 0.37 eV, in 9 cases, and the formation energies by a mean 0.05 eV (4% of their mean size) and at most 0.20 eV, in 9 cases.", "With three times the starts, on the same potential, 1 of 119 states and 1 of 15 tops were new or over 0.05 eV lower."], "states": {"on the face": {"formation_energy_eV": {"from": "HF less ½ H2, in the gas", "rev-vdW-DF2": -1.07, "RPBE": -0.81, "BEEF-vdW": -1.02, "r²SCAN+rVV10": -1.1, "range": "0.29 eV, 29% of their mean size", "signs": "agree"}, "in_rev-vdW-DF2": {"depth_Å": -1.95, "height_over_the_clean_face's_outermost_atoms_Å": 2.02, "nearest_neighbours_Å": {"Mo": [1.95]}, "bader_charge_e": -0.65, "largest_move_of_a_film_atom_Å": 0.18, "strain_energy_of_the_film_without_its_guests_on_the_structures_mesh_eV": 0.2, "wavenumbers_cm-1": "11i 51 496", "it_and_its_neighbours_Å": "F 0.00 0.00 2.02; Mo 0.00 0.00 0.08"}}, "shallow": "No minimum was found that leaves the other atoms on their sites. DFT's starts there ended 3 on the face.", "deep": {"formation_energy_eV": {"from": "HF less ½ H2, in the gas", "rev-vdW-DF2": 4.34, "RPBE": 4.95, "BEEF-vdW": 4.72, "r²SCAN+rVV10": 4.7, "range": "0.61 eV, 13% of their mean size", "signs": "agree"}, "energy_over_that_on_the_face_eV": {"rev-vdW-DF2": 5.41, "RPBE": 5.76, "BEEF-vdW": 5.74, "r²SCAN+rVV10": 5.8, "range": "0.39 eV, 7% of their mean size", "signs": "agree"}, "in_rev-vdW-DF2": {"depth_Å": 2.77, "height_over_the_clean_face's_outermost_atoms_Å": -2.86, "nearest_neighbours_Å": {"Si": [1.79], "Mo": [2.15, 2.16]}, "bader_charge_e": -0.93, "largest_move_of_a_film_atom_Å": 0.94, "strain_energy_of_the_film_without_its_guests_on_the_structures_mesh_eV": 2.4, "wavenumbers_cm-1": "312 391 420", "it_and_its_neighbours_Å": "F 0.00 0.00 -2.86; Si -1.15 0.06 -1.49; Mo 2.04 -0.02 -2.18; Mo -0.01 -1.20 -4.65"}}}, "barriers": {"rates": "By transition-state theory for one atom, at kT/h over the highest in free energy of the top and the two states, with no tunnelling or count of equivalent paths. Only that atom vibrates, harmonically and as in rev-vdW-DF2, with modes under 50 cm⁻¹ raised to that. At a top it has the two modes across its own motion.", "°C": [200, 300, 400], "from the face to the deep state": {"route": "PET-MAD's route has 4 saddles, of which DFT tried the highest 3. DFT tried the tops of 2 routes.", "inward": {"barrier_eV": {"rev-vdW-DF2": 5.42, "RPBE": 5.78, "BEEF-vdW": 5.75, "r²SCAN+rVV10": 5.88, "range": "0.46 eV, 8% of their mean size"}, "rev-vdW-DF2_zero_point_change_to_the_top_eV": 0.01, "rev-vdW-DF2_prefactor_at_300_°C_per_s": "3.7e+11", "log10_rate_constant_per_s": {"rev-vdW-DF2": [-46.3, -36.2, -29.1], "RPBE": [-50.1, -39.3, -31.8], "BEEF-vdW": [-49.8, -39.0, -31.5], "r²SCAN+rVV10": [-51.1, -40.2, -32.5], "range": [4.8, 4.0, 3.4]}}, "outward": {"no_single_barrier_or_rate": "On PET-MAD the route passes a minimum 0.7 eV under this state, at a depth of 1.7 Å, from which it has to climb 0.9 eV. If it is that deep, it would hold the atom, and the top's height wouldn't give the time that this way takes.", "top_over_this_state_eV": {"rev-vdW-DF2": 0.01, "RPBE": 0.02, "BEEF-vdW": 0.01, "r²SCAN+rVV10": 0.09, "range": "0.08 eV, of values near zero"}}, "top_in_rev-vdW-DF2": {"depth_Å": 2.72, "height_over_the_clean_face's_outermost_atoms_Å": -2.79, "nearest_neighbours_Å": {"Si": [1.86], "Mo": [2.16, 2.18]}, "bader_charge_e": -0.9, "largest_move_of_a_film_atom_Å": 1.13, "strain_energy_of_the_film_without_its_guests_on_the_structures_mesh_eV": 2.6, "wavenumbers_cm-1": "304 374", "it_and_its_neighbours_Å": "F 0.00 0.00 -2.79; Si -1.16 0.08 -1.33; Mo 2.09 -0.04 -2.23; Mo 0.10 -1.18 -4.62"}, "minima_on_its_two_sides_in_rev-vdW-DF2": {"outer": {"is": "with one of the film's atoms moved by over 1.5 Å", "depth_Å": 2.25, "eV_against_the_top_on_the_structures_mesh": -1.23}, "inner": {"is": "deep", "depth_Å": 2.78, "eV_against_the_top_on_the_structures_mesh": -0.01}}}}, "doubts": ["Some of these results are doubtful; see the notes after them."], "notes_on_the_results": {"doubts": ["The deep state isn't the lowest that was found. A structure with one of the film's atoms moved by over 1.5 Å lies 1.22 eV lower, in rev-vdW-DF2 on the structures' mesh, and such structures weren't sought for themselves.", "The top before the deep state is mainly a motion of other atoms than the one that goes in, so its prefactors are rough."]}, "run_times": ["rev-vdW-DF2 single points on a crystal at several volumes in VASP (3 atoms): 444 s on 16 vCPUs (AMD EPYC).", "RPBE single points on a crystal at several volumes in VASP (3 atoms): 72 s on 16 vCPUs (AMD EPYC).", "BEEF-vdW single points on a crystal at several volumes in VASP (3 atoms): 454 s on 16 vCPUs (AMD EPYC).", "r²SCAN+rVV10 single points on a crystal at several volumes in VASP (3 atoms): 568 s on 16 vCPUs (AMD EPYC).", "a search with the learned potential PET-MAD, 5 runs (54 to 55 atoms): 20 to 2,207 s each on 16 vCPUs (AMD EPYC, Intel Xeon).", "rev-vdW-DF2 relaxation of a slab in VASP, with the learned potential PET-MAD choosing the steps, 12 runs (54 to 55 atoms): 353 to 2,673 s each on 16 vCPUs (AMD EPYC, Intel Xeon).", "rev-vdW-DF2 single point on a slab in VASP, with Bader's charges by critic2, 5 runs (54 to 55 atoms): 416 to 910 s each on 16 vCPUs (AMD EPYC, Intel Xeon).", "RPBE, BEEF-vdW and r²SCAN+rVV10 single points on a slab in VASP, 4 runs (54 to 55 atoms): 1,828 to 4,494 s each on 16 vCPUs (AMD EPYC, Intel Xeon).", "rev-vdW-DF2 test for spin in VASP (54 atoms): 5,185 s on 16 vCPUs (AMD EPYC).", "rev-vdW-DF2 test for spin, force constants of a guest, and single point without it in VASP, 3 runs (55 atoms): 1,577 to 2,247 s each on 16 vCPUs (AMD EPYC, Intel Xeon).", "rev-vdW-DF2 search for a saddle in VASP, with the learned potential PET-MAD choosing the steps, 4 runs (55 atoms): 458 to 3,624 s each on 16 vCPUs (AMD EPYC, Intel Xeon).", "rev-vdW-DF2 band between two minima in VASP, with the learned potential PET-MAD choosing the steps (55 atoms): 8,797 s on 32 vCPUs (Intel Xeon).", "rev-vdW-DF2 relaxation of a molecule, and its single points in four functionals, in VASP, 2 runs (2 atoms): 132 to 278 s each on 16 vCPUs (AMD EPYC, Intel Xeon)."]}